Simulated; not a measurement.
{"formula": "BiFe2OsO8", "space_group": "Cmmm", "property": "altermagnetism and spin splitting", "method": {"name": "r²SCAN+U (U = 2.5 eV on Fe)", "program": "dft", "known_error": "Its classing of a given order agreed with a second analysis for all 137 antiferromagnets in our tests, so it is as sure as the calculated order and structure."}, "notes": ["The values leave out spin–orbit coupling.", "The remaining notes are on the crystal's structure and ground state.", "The magnetic orders were compared without spin–orbit coupling, which is strong on Os, and can change which is lowest.", "r²SCAN+U can choose the wrong magnetic order, or give one to a crystal that really has none."], "caution": "The crystal's structure or ground state is in some doubt; see the notes after the results.", "values": {"is_altermagnet": false, "largest_spin_moment_within_a_sphere_μB": 3.94}, "structure": {"cell": {"a": 6.545, "b": 6.586, "c": 6.39}, "sites": [["Bi", "2a", 0, 0, 0], ["Fe", "4l", 0, 0.5, 0.2532], ["Os", "2d", 0, 0, 0.5], ["O", "4g", 0.3211, 0, 0], ["O", "4h", 0.2878, 0, 0.5], ["O", "8n", 0, 0.198, 0.2754]], "relaxed_in": "r²SCAN+U (U = 2.5 eV on Fe)", "starting_structure": "a calculated one from the Alexandria database"}, "ground_state": {"method": "r²SCAN+U", "program": "dft", "energy_above_hull_meV_per_atom": 66, "magnetic_order": "antiferromagnetic"}, "notes_on_the_results": {"notes": ["In the calculated order, spins are parallel out to 3.15 Å, and opposed in all of the Fe–Fe pairs at 3.24 Å and in none at 4.64 Å. The real crystal's pattern can be another.", "It isn't an altermagnet, since a translation takes one spin's atoms to the other's, which makes the two spins' bands the same at every k-point. None of the orders that were searched is one.", "The remaining notes are on the crystal's structure and ground state.", "The crystal comes out as a metal with its U, which suits insulators: a U favours moments, and an order of charges or orbitals that would open a gap can be missed."]}}